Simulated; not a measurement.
{"formula": "Li2Ca2US6", "space_group": "C2/m", "property": "Bader charges", "method": {"name": "r²SCAN, with Bader's analysis of the density", "program": "our DFT code", "known_error": "In our tests on over 100 crystals, our DFT code's and VASP's mean charges of an element differed by 0.01 e in the median, and by about 0.3 e at most, in perchlorates, where our DFT code's match a calculation with all the electrons."}, "notes": ["A Bader charge is not an oxidation state: in a salt it's usually smaller, and in an alloy it also counts how the atoms share the space.", "Our own script averages the atoms' charges, and gives any maximum of the density on a bond between two like atoms of a non-metal or metalloid to those atoms.", "The values leave out spin–orbit coupling.", "The remaining notes are on the crystal's structure and ground state.", "The gap in r²SCAN is typically 20 to 30% too narrow, by our tests.", "With spin–orbit coupling a gap in r²SCAN is usually too narrow, so it needn't be nearer the real one than the gap without."], "structure": {"cell": {"a": 6.929, "b": 11.881, "c": 6.439, "beta": 107.15}, "sites": [["Li", "4g", 0, 0.1408, 0], ["Ca", "4h", 0, 0.3343, 0.5], ["U", "2c", 0, 0, 0.5], ["S", "4i", 0.2343, 0, 0.2599], ["S", "8j", 0.2149, 0.1545, 0.7386]], "relaxed_in": "r²SCAN", "starting_structure": "a calculated one from the Alexandria database"}, "values": {"mean_charges_e": {"Li": 0.91, "Ca": 1.52, "U": 2.19, "S": -1.17}, "mean_basin_volumes_Å3": {"Li": 4.0, "Ca": 13.3, "U": 17.1, "S": 33.4}}, "ground_state": {"method": "r²SCAN", "program": "our DFT code", "energy_above_hull_meV_per_atom": 64, "magnetic_order": "none"}, "run_times": {"this_property": ["Our DFT code, r²SCAN single point with Bader charges (11 atoms, 180 k-points): 45 s on 4 vCPUs (Intel Xeon)."]}}